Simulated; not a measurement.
{"formula": "Sr2V(BO3)2", "space_group": "R-3m", "property": "relaxed structure and formation energy", "method": {"name": "r²SCAN+U (U = 1 eV on V)", "program": "dft", "known_error": "On oxides and halides with a U in our tests, it missed measured formation enthalpies by 0.03 eV per atom and volumes by 1% on average. Its competing phases and elements may have used any of our builds. Put on one zero, their energies agreed within 0.13 meV per atom in nine of ten, but about one magnetic run in fifty ended in another state."}, "notes": ["A learned potential took the relaxation's first steps, and DFT finished it. No distortion of lower symmetry was looked for, except any that an order of spins or orbitals brings, so the crystal may be unstable against one.", "The hull is built from a list of measured and predicted phases of these elements, in the same method. Most of those were relaxed by a learned potential and then loosely by DFT, which in a few left the potential's cell as it was.", "The energies of the metals with a U, and of O₂, F₂ and Cl₂, each have a shift that is fitted to measured formation enthalpies.", "The formation energy is relative to fcc Sr (ferromagnetic in r²SCAN, unlike the real metal; the moments lower that metal by about 8 meV per Sr atom), V's fitted energy, α-rhombohedral B and O₂'s fitted energy.", "Our list of phases has no other structure of this formula, so none was compared.", "Its gap is called direct or indirect in the zone of the magnetic cell, which is twice as large as the crystal's primitive cell and folds its bands.", "In our tests on oxides, the gap in r²SCAN with a U missed measured ones by 0.5 eV on average, and was about as often too wide as too narrow.", "r²SCAN+U can choose the wrong magnetic order, or give one to a crystal that really has none."], "caution": "Some of these results are doubtful; see the notes after them.", "values": {"formation_energy_eV_per_atom": -2.928, "energy_above_hull_meV_per_atom": 12, "band_gap_eV": 2.2, "gap_is_direct": false, "least_direct_gap_eV": 2.36, "density_g_per_cm3": 4.45, "volume_Å3_per_atom": 11.66, "magnetic_order": "antiferromagnetic", "kind_of_order_is_decided_in_this_method": true, "net_moment_μB_per_formula_unit": 0.0, "dimensions_of_bonding": 3, "is_polar": false, "nearest_neighbours_Å": {"B–O": 1.38, "V–O": 2.13, "Sr–O": 2.65}, "neighbours": {"Sr": "9 O (6 at 2.65 and 3 at 2.75 Å)", "V": "6 O at 2.13 Å [VO₆ octahedron, angles 83 to 97°]", "B": "3 O at 1.38 Å", "O": "1 B at 1.38 Å, 1 V at 2.13 Å (B–O–V 139°) and 3 Sr (2 at 2.65 and 1 at 2.75 Å)"}, "shortest_distances_of_other_pairs_Å": {"Sr–B": 3.05, "Sr–Sr": 3.46, "Sr–V": 3.54}, "lowest_mixture_of_other_formulas": [{"formula": "Sr3V(BO3)3", "space_group": "R-3", "share_of_atoms": 0.97, "formation_energy_eV_per_atom": -3.032, "structure_is_by_analogy": true}, {"formula": "V", "share_of_atoms": 0.03}], "energy_above_that_mixture_meV_per_atom": 12}, "structure": {"cell": {"a": 5.206, "c": 16.4}, "sites": [["Sr", "6c", 0, 0, 0.219], ["V", "3a", 0, 0, 0], ["B", "6c", 0, 0, 0.4166], ["O", "18h", 0.1528, 0.8472, 0.5825]], "relaxed_in": "r²SCAN+U (U = 1 eV on V)", "before_relaxation": {"source": "a calculated one from the Alexandria database", "space_group": "R-3m", "cell": {"a": 5.257, "c": 16.729}, "sites": [["Sr", "6c", 0, 0, 0.2183], ["V", "3a", 0, 0, 0], ["B", "6c", 0, 0, 0.4168], ["O", "18h", 0.1525, 0.8475, 0.5823]]}}, "notes_on_the_results": {"notes": ["Through its 9 O, Sr shares faces with 3 Sr and 1 V, edges with 3 V and 3 B, and corners with 6 Sr and 3 B. Through its 6 O, V shares faces with 2 Sr, edges with 6 Sr, and corners with 6 B. Through its 3 O, B shares edges with 3 Sr, and corners with 3 Sr and 3 V.", "The lowest calculated mixture of competing phases rests on the fitted energy of V, with which that metal's compounds are usually off by 0.1 eV for each of its atoms, and seldom by over 0.3. Alloys and other metal-rich compounds of V are left out in r²SCAN+U, and one of them might lower the mixture.", "Occupations of the d shells' natural orbitals, out of 1 for each spin, with U = 1 eV on V: V, majority 0.99 × 2, 0.98, 0.14 × 2 and minority 0.12 × 2, 0.04 × 3."]}, "run_times": {"relaxation_and_ground_state": ["The learned potential PET-OMat, first guess at the structure, which DFT may not use (11 atoms): 14 s on 4 vCPUs (AMD EPYC).", "r²SCAN+U single point, 6 runs (spin-polarised): from 7 s (11 atoms, 108 k-points, light settings) to 15 s (11 atoms, 320 k-points) on 4 vCPUs (AMD EPYC), summing to 61 s.", "r²SCAN+U single point, 3 runs (22 atoms, spin-polarised): from 7 s (54 k-points, light settings) to 15 s (160 k-points) on 16 vCPUs (AMD EPYC), summing to 30 s.", "r²SCAN+U relaxation (11 atoms, 108 k-points, spin-polarised, 6 steps): 9 s on 16 vCPUs (AMD EPYC).", "r²SCAN+U single point (11 atoms, 108 k-points, light settings): 6 s on 4 vCPUs (AMD EPYC).", "r²SCAN+U single point with band energies, 3 runs (22 atoms, 160 k-points, spin-polarised): from 13 s (bands at 26 k-points) to 30 s (bands at 101 k-points) on 16 vCPUs (AMD EPYC), summing to 60 s.", "Together these used 32 vCPU-minutes."]}}